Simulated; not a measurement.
{"material": "ScPd₂Ga on AlP(001)", "family": "metallic compounds on III–V and II–VI semiconductors", "design": {"semiconductor": "AlP", "face": "(001)", "contact": "ScPd2Ga"}, "name": "ScPd₂Ga on AlP(001)", "semiconductor": "AlP", "semiconductor_face": "(001)", "contact": "ScPd2Ga", "contact_structure": "relaxed from COD 1523491", "contact_space_group": "Fm-3m", "spin": "none, so any magnetic order is left out", "terminating_element": null, "segregated_element": null, "method": "Periodic cells of alternating semiconductor and contact, each with two interfaces and its own orientation of the contact, which takes the strain. The learned potential PET-MAD chose each cell's endings and arrangement. Our DFT code then relaxed all but the semiconductor's middle in r²SCAN (PAW, 480 eV). A barrier joins r²SCAN's Fermi level to the bulk's HSE06 band edges through the electrostatic potential in that middle, with spin–orbit coupling in the valence edge. It and the interface energy are means of the cell's two interfaces. The interface energy is against the bulk semiconductor and the strained contact, whose strain energy is the learned potential's, at the chemical potentials given, which are in the middle of any range that is left free, and against the pure element for any added atoms. That with no reservoir has each cell at the potentials that favour it least, of those that the two crystals allow. A relaxation has settled once its forces are under 0.12 eV/Å and the next step promises under 0.03 eV, or once they are under 0.35 eV/Å and two steps have gained under 0.03 eV.", "check_against_measurements": {"summary": "This method failed its comparison with measurements on such contacts. Against 47 published barriers of cleanly laid contacts on III–V crystals, nearly all pure metals and two on an antimony-covered face, it was 0.30 eV off (root mean square), and 0.19 eV too low on average. The difference between two contacts on one crystal was 0.22 eV off, which is worse than the 0.17 eV of predicting none, though the difference between two semiconductors under one metal did beat that. These compounds, the ordered alloys and interface energies are unchecked. So these values are this method's, and aren't known to be a real contact's.", "properties": {}}, "notes": ["every interface is clean and at 0 K; the search lets the outer 3 to 4 Å of each crystal mix, which for a reactive metal can take up most or all of the contact, as that may be only 11 Å thick", "the search is short and can miss the lowest arrangement, and the barriers have no image lowering or band bending", "the k-mesh is shifted to leave out the zone's centre, so states at a band's very edge aren't sampled; a negative barrier means that the Fermi level lies in the band, and its size is rough", "VASP supplied the band edges' small steps from the k-mesh to the true extrema, and the spin–orbit shift"], "caution": "Some of these results are doubtful; see the notes after them.", "electron_barrier_eV": 0.28, "hole_barrier_eV": 1.98, "hse06_band_gap_eV": 2.26, "interface_energy_J_per_m2": 0.32, "interface_energy_with_no_reservoir_J_per_m2": 1.88, "values_are": "means over the cells", "cells_without_a_result": 0, "barrier_standard_error_eV": 0.11, "barrier_standard_error_is": "from the difference between a cell's two interfaces", "chemical_potentials_against_the_elements_eV": {"Al": -0.75, "P": -0.75, "Sc": -1.2, "Pd": -0.6, "Ga": -1.2}, "cells": [{"contact_face": "(111)", "contact_strains_percent": [-0.3, -1.3], "area_angstrom2": 119.8, "formula": "Al64Ga21P72Pd49Sc29", "electron_barrier_eV": 0.36, "hole_barrier_eV": 1.9, "interface_energy_J_per_m2": 0.28, "rough_electron_barriers_at_the_semiconductors_upper_and_lower_faces_from_the_field_in_its_middle_eV": [0.15, 0.57], "depth_of_the_deepest_atom_whose_bonding_differs_from_the_bulks_angstrom": 4.2, "k_mesh": [4, 2, 1], "largest_force_eV_per_angstrom": 0.066, "relaxation_settled": true, "thickest_mixed_layer_angstrom": 2.0, "contact_atoms": 99, "contact_atoms_over_3.6_angstrom_from_the_semiconductors": 63, "structure_from_the_learned_potential": {"lattice_angstrom": [[-7.738, 0.0, 0.0], [-3.869, -15.477, 0.0], [-3.536, -4.343, 36.621]], "species": ["Ga", "Ga", "Ga", "Ga", "Ga", "Ga", "Ga", "Pd", "Pd", "Pd", "Pd", "Pd", "Pd", "Pd", "Sc", "Sc", "Sc", "Sc", "Sc", "Pd", "Pd", "Sc", "Pd", "Sc", "P", "P", "Pd", "P", "P", "P", "P", "P", "Pd", "P", "Pd", "Al", "Al", "Al", "Al", "Al", "Al", "Al", "Al", "P", "P", "P", "P", "P", "P", "P", "P", "Al", "Al", "Al", "Al", "Al", "Al", "Al", "Al", "P", "P", "P", "P", "P", "P", "P", "P", "Al", "Al", "Al", "Al", "Al", "Al", "Al", "Al", "P", "P", "P", "P", "P", "P", "P", "P", "Al", "Al", "Al", "Al", "Al", "Al", "Al", "Al", "P", "P", "P", "P", "P", "P", "P", "P", "Al", "Al", "Al", "Al", "Al", "Al", "Al", "Al", "P", "P", "P", "P", "P", "P", "P", "P", "Al", "Al", "Al", "Al", "Al", "Al", "Al", "Al", "P", "P", "P", "P", "P", "P", "P", "P", "Al", "Al", "Al", "Al", "Al", "Al", "Al", "Al", "P", "P", "P", "P", "P", "P", "P", "P", "Al", "Al", "Al", "Al", "Al", "Al", "Al", "Al", "Pd", "P", "P", "P", "P", "P", "P", "P", "P", "Sc", "Sc", "Sc", "Sc", "Sc", "Sc", "Sc", "Sc", "Pd", "Pd", "Pd", "Pd", "Pd", "Pd", "Pd", "Pd", "Ga", "Ga", "Ga", "Ga", "Ga", "Ga", "Ga", "Pd", "Pd", "Pd", "Pd", "Pd", "Pd", "Sc", "Sc", "Sc", "Sc", "Sc", "Sc", "Sc", "Pd", "Pd", "Pd", "Pd", "Pd", "Pd", "Pd", "Ga", "Ga", "Ga", "Ga", "Ga", "Ga", "Ga", "Pd", "Pd", "Pd", "Pd", "Pd", "Pd", "Pd", "Sc", "Sc", "Sc", "Sc", "Sc", "Sc", "Sc", "Pd", "Pd", "Pd", "Pd", "Pd", "Pd", "Pd"], "cartesian_positions_angstrom": [[-8.336, -7.22, -14.12], [-8.254, -11.589, -14.175], [-4.332, -0.458, -14.166], [-4.339, -4.896, -14.126], [-8.208, -2.789, -14.032], [-4.321, -9.37, -14.101], [-4.307, -13.787, -14.15], [-3.022, -7.045, -13.234], [-6.839, -0.623, -13.528], [-2.96, -11.621, -13.362], [-3.12, -2.66, -13.34], [-6.989, -9.435, -13.103], [-6.899, -13.771, -13.124], [-7.076, -4.878, -12.993], [-9.749, -9.366, -12.13], [-9.769, -13.927, -12.077], [-1.989, -4.819, -11.948], [-5.256, -11.583, -11.735], [-5.246, -7.701, -11.547], [-7.976, -7.253, -11.606], [-7.979, -11.608, -11.603], [-5.228, -3.368, -11.678], [-3.964, -0.437, -11.551], [-1.202, -0.222, -11.741], [-6.354, -1.093, -11.191], [-2.645, -2.379, -10.913], [-7.917, -2.811, -10.571], [-7.58, -9.45, -10.502], [-7.654, -13.715, -10.481], [-7.639, -5.264, -10.315], [-3.886, -5.782, -10.384], [-3.935, -9.553, -10.296], [-10.5, -11.622, -10.431], [-4.05, -13.641, -10.359], [-3.947, -3.513, -9.176], [-1.873, -5.833, -8.966], [-9.544, -9.648, -8.991], [-9.643, -13.63, -8.997], [-5.788, -5.687, -8.865], [-5.824, -9.618, -8.865], [-5.982, -1.927, -8.959], [-5.873, -13.591, -8.898], [-1.719, -2.044, -8.733], [-9.658, -11.633, -7.634], [-9.646, -7.749, -7.578], [-5.831, -11.61, -7.572], [-1.947, -0.036, -7.521], [-5.812, -7.67, -7.536], [-5.789, -3.807, -7.449], [-9.697, -15.502, -7.56], [-1.93, -3.982, -7.433], [-7.77, -15.494, -6.157], [-7.752, -11.609, -6.173], [-7.744, -7.732, -6.155], [-3.87, -15.47, -6.149], [-3.855, -11.607, -6.199], [-3.85, -7.731, -6.173], [-3.862, -3.862, -6.084], [-7.741, -3.87, -6.09], [-7.738, -13.542, -4.788], [-7.738, -9.673, -4.788], [-7.738, -5.804, -4.788], [-3.869, -13.542, -4.788], [-3.869, -9.673, -4.788], [-3.869, -5.804, -4.788], [-3.869, -1.935, -4.788], [-7.738, -1.935, -4.788], [-1.935, -1.935, -3.42], [-5.804, -13.542, -3.42], [-5.804, -9.673, -3.42], [-5.804, -1.935, -3.42], [-9.673, -13.542, -3.42], [-9.673, -9.673, -3.42], [-1.935, -5.804, -3.42], [-5.804, -5.804, -3.42], [-1.935, 0.0, -2.052], [-5.804, -11.608, -2.052], [-5.804, -7.738, -2.052], [-5.804, 0.0, -2.052], [-9.673, -11.608, -2.052], [-1.935, -7.738, -2.052], [-1.935, -3.869, -2.052], [-5.804, -3.869, -2.052], [-7.738, -3.869, -0.684], [-3.869, -15.477, -0.684], [-3.869, -11.608, -0.684], [-3.869, -3.869, -0.684], [-7.738, -15.477, -0.684], [-7.738, -11.608, -0.684], [-7.738, -7.738, -0.684], [-3.869, -7.738, -0.684], [-7.738, -1.935, 0.684], [-3.869, -13.542, 0.684], [-3.869, -9.673, 0.684], [-3.869, -1.935, 0.684], [-7.738, -13.542, 0.684], [-7.738, -9.673, 0.684], [-7.738, -5.804, 0.684], [-3.869, -5.804, 0.684], [-5.804, -5.804, 2.052], [-5.804, -1.935, 2.052], [-9.673, -13.542, 2.052], [-1.935, -5.804, 2.052], [-1.935, -1.935, 2.052], [-5.804, -13.542, 2.052], [-5.804, -9.673, 2.052], [-9.673, -9.673, 2.052], [-5.804, -3.869, 3.42], [-9.673, -15.477, 3.42], [-9.673, -11.608, 3.42], [-1.935, -3.869, 3.42], [-5.804, -15.477, 3.42], [-5.804, -11.608, 3.42], [-5.804, -7.738, 3.42], [-1.935, -7.738, 3.42], [-3.869, -7.738, 4.788], [-3.869, -3.869, 4.788], [-7.738, -15.477, 4.788], [-7.738, -7.738, 4.788], [-7.738, -3.869, 4.788], [-3.869, -15.477, 4.788], [-3.869, -11.608, 4.788], [-7.738, -11.608, 4.788], [-3.862, -5.804, 6.212], [-3.883, -1.946, 6.163], [-7.741, -13.543, 6.123], [-7.715, -5.809, 6.23], [-7.753, -1.942, 6.168], [-3.888, -13.538, 6.152], [-3.869, -9.661, 6.179], [-7.725, -9.668, 6.167], [-9.667, -13.532, 7.44], [-5.836, -13.52, 7.48], [-1.955, -1.919, 7.508], [-9.656, -9.617, 7.51], [-5.818, -1.987, 7.503], [-5.804, -9.648, 7.54], [-1.931, -5.829, 7.587], [-5.77, -5.824, 7.617], [-5.84, -0.002, 8.785], [-9.665, -11.601, 8.8], [-5.864, -15.446, 8.858], [-1.891, -3.838, 8.94], [-5.824, -11.618, 8.892], [-5.741, -7.78, 9.016], [-9.624, -7.77, 9.031], [-5.801, -3.844, 9.005], [-3.825, -11.801, 10.146], [-3.884, -15.418, 10.124], [-7.831, -15.41, 10.161], [-7.796, -11.532, 10.201], [-3.85, -3.466, 10.269], [-3.813, -8.085, 10.415], [-7.659, -7.723, 10.419], [-7.72, -3.705, 10.414], [-2.234, -5.07, 11.198], [-7.857, -13.486, 11.638], [-3.842, -13.625, 11.669], [-3.778, -10.146, 11.813], [-7.716, -1.652, 11.774], [-7.657, -9.71, 11.854], [-7.627, -5.652, 11.909], [-3.888, -1.686, 11.837], [-3.889, -6.524, 12.173], [-5.831, -11.95, 12.488], [-5.893, -15.205, 12.452], [-5.809, -0.003, 12.788], [-9.508, -11.505, 12.975], [-1.767, -3.099, 13.009], [-5.462, -8.726, 13.164], [-5.426, -4.758, 13.209], [-9.306, -7.174, 13.312], [-8.01, -13.592, 14.082], [-4.194, -2.509, 14.18], [-7.957, -9.373, 14.297], [-0.335, -0.777, 14.203], [-7.991, -4.924, 14.417], [-4.117, -11.098, 14.326], [-4.103, -6.95, 14.611], [-5.321, -13.656, 14.887], [-6.723, -2.689, 15.216], [-10.557, -13.579, 15.153], [-2.893, -4.732, 15.204], [-2.803, -9.153, 15.354], [-6.749, -7.069, 15.29], [-2.823, -0.361, 15.229], [-6.663, -11.464, 15.297], [-5.476, -0.326, 15.466], [-9.275, -11.447, 15.804], [-5.443, -4.837, 16.039], [-5.431, -9.208, 16.068], [-1.61, -2.602, 15.961], [-9.328, -6.927, 16.123], [-7.872, -13.698, 16.817], [-4.148, -11.595, 16.96], [-8.044, -9.259, 17.006], [-4.242, -2.464, 16.89], [-0.225, -0.269, 16.868], [-4.137, -7.036, 17.274], [-8.012, -4.737, 17.078], [-2.878, -9.401, 18.088], [-6.808, -7.004, 17.936], [-2.919, -4.648, 17.813], [-10.462, -13.686, 18.014], [-6.675, -11.436, 17.993], [-6.733, -2.509, 18.059], [-2.754, -0.41, 17.933], [-9.237, -11.5, 18.749], [-5.422, -9.295, 18.894], [-9.269, -7.025, 18.878], [-5.371, -0.378, 18.84], [-5.351, -13.698, 18.831], [-5.434, -4.79, 18.839], [-1.52, -2.572, 18.81], [-7.909, -13.678, 19.573], [-4.181, -11.541, 19.775], [-7.928, -9.182, 19.741], [-4.068, -2.619, 19.622], [-0.204, -0.389, 19.728], [-3.895, -7.423, 19.965], [-7.96, -4.743, 19.792], [-2.878, -0.421, 20.662], [-10.366, -13.627, 20.817], [-6.831, -11.48, 20.76], [-2.896, -4.915, 20.524], [-6.538, -2.583, 20.797], [-2.642, -9.544, 20.896], [-6.541, -6.982, 20.651], [-9.242, -11.486, 22.506], [-5.321, -9.282, 21.74], [-9.158, -7.134, 21.636], [-5.332, -0.429, 22.184], [-5.319, -13.732, 21.548], [-5.297, -4.818, 22.023], [-1.454, -2.676, 21.565]]}, "structure_relaxed_in_r2scan": {"lattice_angstrom": [[-7.738, 0.0, 0.0], [-3.869, -15.477, 0.0], [-3.512, -4.342, 36.663]], "species": ["Ga", "Ga", "Ga", "Ga", "Ga", "Ga", "Ga", "Pd", "Pd", "Pd", "Pd", "Pd", "Pd", "Pd", "Sc", "Sc", "Sc", "Sc", "Sc", "Pd", "Pd", "Sc", "Pd", "Sc", "P", "P", "Pd", "P", "P", "P", "P", "P", "Pd", "P", "Pd", "Al", "Al", "Al", "Al", "Al", "Al", "Al", "Al", "P", "P", "P", "P", "P", "P", "P", "P", "Al", "Al", "Al", "Al", "Al", "Al", "Al", "Al", "P", "P", "P", "P", "P", "P", "P", "P", "Al", "Al", "Al", "Al", "Al", "Al", "Al", "Al", "P", "P", "P", "P", "P", "P", "P", "P", "Al", "Al", "Al", "Al", "Al", "Al", "Al", "Al", "P", "P", "P", "P", "P", "P", "P", "P", "Al", "Al", "Al", "Al", "Al", "Al", "Al", "Al", "P", "P", "P", "P", "P", "P", "P", "P", "Al", "Al", "Al", "Al", "Al", "Al", "Al", "Al", "P", "P", "P", "P", "P", "P", "P", "P", "Al", "Al", "Al", "Al", "Al", "Al", "Al", "Al", "P", "P", "P", "P", "P", "P", "P", "P", "Al", "Al", "Al", "Al", "Al", "Al", "Al", "Al", "Pd", "P", "P", "P", "P", "P", "P", "P", "P", "Sc", "Sc", "Sc", "Sc", "Sc", "Sc", "Sc", "Sc", "Pd", "Pd", "Pd", "Pd", "Pd", "Pd", "Pd", "Pd", "Ga", "Ga", "Ga", "Ga", "Ga", "Ga", "Ga", "Pd", "Pd", "Pd", "Pd", "Pd", "Pd", "Sc", "Sc", "Sc", "Sc", "Sc", "Sc", "Sc", "Pd", "Pd", "Pd", "Pd", "Pd", "Pd", "Pd", "Ga", "Ga", "Ga", "Ga", "Ga", "Ga", "Ga", "Pd", "Pd", "Pd", "Pd", "Pd", "Pd", "Pd", "Sc", "Sc", "Sc", "Sc", "Sc", "Sc", "Sc", "Pd", "Pd", "Pd", "Pd", "Pd", "Pd", "Pd"], "cartesian_positions_angstrom": [[-8.331, -7.254, -14.137], [-8.25, -11.573, -14.198], [-4.319, -0.471, -14.174], [-4.36, -4.894, -14.158], [-8.196, -2.806, -14.071], [-4.324, -9.39, -14.17], [-4.316, -13.808, -14.22], [-3.027, -7.099, -13.315], [-6.822, -0.639, -13.564], [-2.955, -11.639, -13.403], [-3.173, -2.694, -13.313], [-6.929, -9.438, -13.102], [-6.904, -13.758, -13.105], [-7.1, -4.897, -13.002], [-9.728, -9.367, -12.188], [-9.787, -13.96, -12.1], [-2.044, -4.862, -11.946], [-5.153, -11.576, -11.752], [-5.124, -7.674, -11.597], [-7.827, -7.268, -11.612], [-7.893, -11.596, -11.613], [-5.273, -3.381, -11.692], [-3.932, -0.415, -11.539], [-1.147, -0.248, -11.708], [-6.357, -1.094, -11.206], [-2.66, -2.386, -10.936], [-7.94, -2.818, -10.589], [-7.614, -9.445, -10.482], [-7.691, -13.71, -10.466], [-7.695, -5.277, -10.285], [-3.913, -5.749, -10.296], [-3.926, -9.558, -10.277], [-10.405, -11.607, -10.508], [-4.054, -13.608, -10.323], [-4.011, -3.389, -9.177], [-1.897, -5.813, -8.924], [-9.562, -9.647, -8.997], [-9.672, -13.604, -8.996], [-5.844, -5.726, -8.86], [-5.845, -9.63, -8.891], [-6.036, -1.907, -8.983], [-5.906, -13.568, -8.909], [-1.734, -2.026, -8.762], [-9.646, -11.62, -7.606], [-9.65, -7.752, -7.566], [-5.831, -11.607, -7.554], [-1.956, -0.023, -7.527], [-5.821, -7.698, -7.525], [-5.775, -3.834, -7.463], [-9.712, -15.492, -7.562], [-1.93, -3.954, -7.428], [-7.774, -15.495, -6.18], [-7.751, -11.609, -6.173], [-7.743, -7.735, -6.16], [-3.882, -15.467, -6.166], [-3.854, -11.607, -6.209], [-3.859, -7.736, -6.185], [-3.862, -3.864, -6.095], [-7.726, -3.866, -6.12], [-7.738, -13.542, -4.788], [-7.738, -9.673, -4.788], [-7.738, -5.804, -4.788], [-3.869, -13.542, -4.788], [-3.869, -9.673, -4.788], [-3.869, -5.804, -4.788], [-3.869, -1.935, -4.788], [-7.738, -1.935, -4.788], [-1.935, -1.935, -3.42], [-5.804, -13.542, -3.42], [-5.804, -9.673, -3.42], [-5.804, -1.935, -3.42], [-9.673, -13.542, -3.42], [-9.673, -9.673, -3.42], [-1.935, -5.804, -3.42], [-5.804, -5.804, -3.42], [-1.935, 0.0, -2.052], [-5.804, -11.608, -2.052], [-5.804, -7.738, -2.052], [-5.804, 0.0, -2.052], [-9.673, -11.608, -2.052], [-1.935, -7.738, -2.052], [-1.935, -3.869, -2.052], [-5.804, -3.869, -2.052], [-7.738, -3.869, -0.684], [-3.869, -15.477, -0.684], [-3.869, -11.608, -0.684], [-3.869, -3.869, -0.684], [-7.738, -15.477, -0.684], [-7.738, -11.608, -0.684], [-7.738, -7.738, -0.684], [-3.869, -7.738, -0.684], [-7.738, -1.935, 0.684], [-3.869, -13.542, 0.684], [-3.869, -9.673, 0.684], [-3.869, -1.935, 0.684], [-7.738, -13.542, 0.684], [-7.738, -9.673, 0.684], [-7.738, -5.804, 0.684], [-3.869, -5.804, 0.684], [-5.804, -5.804, 2.052], [-5.804, -1.935, 2.052], [-9.673, -13.542, 2.052], [-1.935, -5.804, 2.052], [-1.935, -1.935, 2.052], [-5.804, -13.542, 2.052], [-5.804, -9.673, 2.052], [-9.673, -9.673, 2.052], [-5.804, -3.869, 3.42], [-9.673, -15.477, 3.42], [-9.673, -11.608, 3.42], [-1.935, -3.869, 3.42], [-5.804, -15.477, 3.42], [-5.804, -11.608, 3.42], [-5.804, -7.738, 3.42], [-1.935, -7.738, 3.42], [-3.869, -7.738, 4.788], [-3.869, -3.869, 4.788], [-7.738, -15.477, 4.788], [-7.738, -7.738, 4.788], [-7.738, -3.869, 4.788], [-3.869, -15.477, 4.788], [-3.869, -11.608, 4.788], [-7.738, -11.608, 4.788], [-3.858, -5.804, 6.199], [-3.885, -1.945, 6.151], [-7.744, -13.542, 6.113], [-7.715, -5.811, 6.215], [-7.757, -1.939, 6.153], [-3.898, -13.537, 6.141], [-3.868, -9.662, 6.167], [-7.724, -9.668, 6.155], [-9.675, -13.532, 7.446], [-5.843, -13.521, 7.494], [-1.958, -1.942, 7.518], [-9.656, -9.622, 7.52], [-5.822, -1.982, 7.513], [-5.804, -9.642, 7.549], [-1.928, -5.827, 7.598], [-5.769, -5.816, 7.625], [-5.854, 0.008, 8.779], [-9.666, -11.607, 8.797], [-5.885, -15.457, 8.836], [-1.88, -3.845, 8.933], [-5.836, -11.613, 8.879], [-5.733, -7.77, 9.0], [-9.619, -7.772, 9.022], [-5.812, -3.838, 8.997], [-3.837, -11.81, 10.139], [-3.912, -15.422, 10.114], [-7.846, -15.411, 10.162], [-7.802, -11.53, 10.216], [-3.852, -3.491, 10.275], [-3.813, -8.091, 10.42], [-7.644, -7.714, 10.416], [-7.725, -3.709, 10.434], [-2.225, -5.087, 11.172], [-7.864, -13.482, 11.645], [-3.864, -13.628, 11.629], [-3.787, -10.146, 11.769], [-7.732, -1.643, 11.746], [-7.645, -9.701, 11.82], [-7.617, -5.665, 11.881], [-3.895, -1.684, 11.782], [-3.866, -6.536, 12.161], [-5.826, -11.937, 12.514], [-5.903, -15.221, 12.476], [-5.819, 0.046, 12.743], [-9.497, -11.502, 12.964], [-1.764, -3.097, 13.031], [-5.447, -8.706, 13.16], [-5.401, -4.774, 13.265], [-9.266, -7.188, 13.324], [-8.02, -13.594, 14.095], [-4.18, -2.465, 14.1], [-7.914, -9.402, 14.238], [-0.32, -0.771, 14.196], [-7.985, -4.902, 14.396], [-4.089, -11.089, 14.323], [-4.08, -6.944, 14.589], [-5.316, -13.645, 14.883], [-6.73, -2.711, 15.25], [-10.554, -13.572, 15.162], [-2.924, -4.71, 15.226], [-2.803, -9.133, 15.399], [-6.761, -7.082, 15.313], [-2.796, -0.329, 15.243], [-6.652, -11.489, 15.314], [-5.457, -0.348, 15.399], [-9.253, -11.414, 15.748], [-5.486, -4.894, 16.055], [-5.436, -9.232, 15.977], [-1.623, -2.577, 15.913], [-9.341, -6.901, 16.074], [-7.91, -13.697, 16.835], [-4.131, -11.572, 16.965], [-8.037, -9.226, 16.99], [-4.26, -2.46, 16.846], [-0.206, -0.29, 16.87], [-4.151, -7.071, 17.251], [-8.07, -4.712, 17.072], [-2.851, -9.409, 18.14], [-6.84, -6.953, 17.985], [-2.978, -4.644, 17.822], [-10.462, -13.69, 18.049], [-6.7, -11.416, 17.992], [-6.738, -2.51, 18.087], [-2.778, -0.407, 17.92], [-9.245, -11.504, 18.767], [-5.415, -9.297, 18.885], [-9.287, -7.017, 18.867], [-5.384, -0.388, 18.879], [-5.351, -13.693, 18.827], [-5.456, -4.778, 18.786], [-1.536, -2.592, 18.839], [-7.905, -13.684, 19.588], [-4.164, -11.567, 19.795], [-7.933, -9.188, 19.736], [-4.111, -2.621, 19.598], [-0.21, -0.39, 19.724], [-3.883, -7.429, 19.955], [-7.938, -4.784, 19.822], [-2.862, -0.452, 20.661], [-10.358, -13.652, 20.847], [-6.814, -11.459, 20.747], [-2.924, -4.905, 20.538], [-6.533, -2.595, 20.839], [-2.642, -9.544, 20.944], [-6.503, -6.992, 20.698], [-9.217, -11.489, 22.508], [-5.302, -9.286, 21.817], [-9.128, -7.115, 21.624], [-5.303, -0.456, 22.234], [-5.33, -13.738, 21.541], [-5.281, -4.846, 22.22], [-1.426, -2.707, 21.62]]}}, {"contact_face": "(111)", "contact_strains_percent": [4.5, -3.9], "area_angstrom2": 104.8, "formula": "Al56Ga24P63Pd50Sc32", "electron_barrier_eV": 0.16, "hole_barrier_eV": 2.09, "interface_energy_J_per_m2": 0.36, "depth_of_the_deepest_atom_whose_bonding_differs_from_the_bulks_angstrom": 4.1, "k_mesh": [4, 2, 1], "largest_force_eV_per_angstrom": 0.079, "relaxation_settled": true, "thickest_mixed_layer_angstrom": 1.0, "contact_atoms": 106, "contact_atoms_over_3.6_angstrom_from_the_semiconductors": 75, "structure_from_the_learned_potential": {"lattice_angstrom": [[3.869, 7.738, 0.0], [-11.608, 3.869, 0.0], [-3.82, 5.626, 39.911]], "species": ["Pd", "Pd", "Pd", "Pd", "Pd", "Ga", "Ga", "Ga", "Ga", "Ga", "Ga", "Pd", "Pd", "Pd", "Pd", "Pd", "Pd", "Pd", "Sc", "Sc", "Sc", "Sc", "Sc", "Sc", "Sc", "P", "P", "P", "P", "P", "P", "P", "Pd", "Al", "Al", "Al", "Al", "Al", "Al", "Al", "P", "P", "P", "P", "P", "P", "P", "Al", "Al", "Al", "Al", "Al", "Al", "Al", "P", "P", "P", "P", "P", "P", "P", "Al", "Al", "Al", "Al", "Al", "Al", "Al", "P", "P", "P", "P", "P", "P", "P", "Al", "Al", "Al", "Al", "Al", "Al", "Al", "P", "P", "P", "P", "P", "P", "P", "Al", "Al", "Al", "Al", "Al", "Al", "Al", "P", "P", "P", "P", "P", "P", "P", "Al", "Al", "Al", "Al", "Al", "Al", "Al", "P", "P", "P", "P", "P", "P", "P", "Al", "Al", "Al", "Al", "Al", "Al", "Al", "P", "P", "P", "P", "P", "P", "P", "Al", "Al", "Al", "Al", "Al", "Al", "Al", "Pd", "P", "P", "P", "P", "P", "P", "P", "Sc", "Sc", "Sc", "Sc", "Sc", "Sc", "Sc", "Pd", "Pd", "Pd", "Pd", "Pd", "Pd", "Pd", "Ga", "Ga", "Ga", "Ga", "Ga", "Ga", "Pd", "Pd", "Pd", "Pd", "Pd", "Sc", "Sc", "Sc", "Sc", "Sc", "Sc", "Pd", "Pd", "Pd", "Pd", "Pd", "Pd", "Ga", "Ga", "Ga", "Ga", "Ga", "Ga", "Pd", "Pd", "Pd", "Pd", "Pd", "Pd", "Sc", "Sc", "Sc", "Sc", "Sc", "Sc", "Pd", "Pd", "Pd", "Pd", "Pd", "Pd", "Ga", "Ga", "Ga", "Ga", "Ga", "Ga", "Pd", "Pd", "Pd", "Pd", "Pd", "Pd", "Sc", "Sc", "Sc", "Sc", "Sc", "Sc"], "cartesian_positions_angstrom": [[-8.038, 4.095, -14.58], [0.925, 4.174, -14.695], [-0.843, 0.174, -14.91], [-6.095, 8.052, -14.531], [-1.594, 7.936, -14.191], [-5.647, 2.832, -13.924], [-6.343, 10.581, -13.906], [0.869, 6.79, -13.896], [-1.218, 2.853, -13.79], [-3.828, 6.783, -13.743], [-8.354, 6.742, -13.825], [-3.531, 4.257, -13.536], [-6.167, 5.54, -13.026], [-8.464, 9.296, -13.082], [-10.572, 5.433, -13.308], [-3.903, 9.38, -12.881], [-0.994, 5.402, -12.846], [-3.444, 1.58, -12.674], [-6.087, 8.041, -11.768], [1.226, 3.925, -11.723], [2.781, 8.01, -12.004], [-1.847, 7.735, -11.458], [-8.676, 4.16, -11.792], [-5.377, 3.811, -11.178], [-2.12, 3.759, -11.071], [-7.1, 5.815, -10.694], [-7.796, 9.802, -10.588], [-0.154, 2.008, -10.338], [-0.184, 5.817, -10.444], [-3.678, 5.818, -10.336], [-3.816, 9.726, -10.448], [-3.893, 1.817, -10.277], [-8.429, 7.531, -9.787], [1.83, 5.83, -9.088], [-5.555, 5.885, -8.879], [-5.815, 9.746, -9.036], [-9.986, 5.869, -8.821], [-1.905, 5.785, -8.783], [-1.996, 1.821, -8.796], [-1.974, 9.647, -8.833], [-9.675, 3.892, -7.595], [-5.796, 3.906, -7.548], [-1.96, 3.811, -7.491], [-5.794, 7.83, -7.566], [1.932, 7.628, -7.521], [1.929, 3.956, -7.532], [-1.937, 7.734, -7.47], [0.011, -0.016, -6.156], [-0.026, 3.867, -6.135], [-7.743, 3.88, -6.164], [-7.731, 7.745, -6.154], [0.012, 7.736, -6.125], [-3.891, 3.865, -6.125], [-3.891, 7.749, -6.129], [0.0, 1.935, -4.788], [0.0, 5.804, -4.788], [-7.738, 5.804, -4.788], [-7.738, 9.673, -4.788], [-3.869, 1.935, -4.788], [-3.869, 5.804, -4.788], [-3.869, 9.673, -4.788], [-5.804, 9.673, -3.42], [-9.673, 5.804, -3.42], [-1.935, 9.673, -3.42], [-5.804, 5.804, -3.42], [1.935, 5.804, -3.42], [-1.935, 1.935, -3.42], [-1.935, 5.804, -3.42], [-9.673, 3.869, -2.052], [1.935, 3.869, -2.052], [-5.804, 3.869, -2.052], [-5.804, 7.738, -2.052], [1.935, 7.738, -2.052], [-1.935, 3.869, -2.052], [-1.935, 7.738, -2.052], [-3.869, 7.738, -0.684], [-7.738, 3.869, -0.684], [0.0, 7.738, -0.684], [-3.869, 3.869, -0.684], [-7.738, 7.738, -0.684], [0.0, 0.0, -0.684], [0.0, 3.869, -0.684], [-3.869, 9.673, 0.684], [-7.738, 5.804, 0.684], [-3.869, 1.935, 0.684], [-3.869, 5.804, 0.684], [-7.738, 9.673, 0.684], [0.0, 1.935, 0.684], [0.0, 5.804, 0.684], [-1.935, 5.804, 2.052], [-5.804, 1.935, 2.052], [1.935, 5.804, 2.052], [-1.935, 1.935, 2.052], [-5.804, 5.804, 2.052], [-5.804, 9.673, 2.052], [-9.673, 5.804, 2.052], [-1.935, 7.738, 3.42], [-5.804, 3.869, 3.42], [1.935, 7.738, 3.42], [-1.935, 3.869, 3.42], [-5.804, 7.738, 3.42], [-9.673, 3.869, 3.42], [1.935, 3.869, 3.42], [0.0, 3.869, 4.788], [0.0, 7.738, 4.788], [-7.738, 7.738, 4.788], [0.0, 0.0, 4.788], [-3.869, 3.869, 4.788], [-3.869, 7.738, 4.788], [-7.738, 3.869, 4.788], [0.002, 5.804, 6.166], [-3.852, 1.933, 6.183], [-7.76, 9.67, 6.172], [-0.002, 1.933, 6.173], [-3.857, 5.808, 6.18], [-3.875, 9.668, 6.178], [-7.745, 5.808, 6.164], [-5.828, 9.625, 7.505], [-9.676, 5.808, 7.515], [-5.81, 5.834, 7.501], [-1.926, 9.652, 7.516], [-1.913, 5.825, 7.532], [1.916, 5.828, 7.533], [-1.915, 1.912, 7.55], [-5.828, 3.888, 8.86], [-1.877, 3.88, 8.908], [-9.725, 3.841, 8.878], [1.917, 3.876, 8.932], [-1.884, 7.745, 8.941], [1.946, 7.719, 8.967], [-5.849, 7.729, 8.934], [-3.863, 3.82, 10.132], [-7.772, 3.77, 10.188], [-3.866, 7.747, 10.217], [0.042, 7.825, 10.367], [0.004, 3.837, 10.366], [-7.758, 11.51, 10.377], [-7.787, 7.73, 10.339], [-9.947, 5.667, 10.862], [-3.896, 5.854, 11.682], [-3.922, 2.082, 11.81], [-3.754, 9.603, 11.735], [-0.0, 5.805, 11.851], [-7.719, 5.701, 11.782], [-7.593, 9.589, 11.872], [-0.525, 1.824, 11.902], [-5.723, 3.923, 12.399], [-2.111, 4.004, 12.606], [-1.917, 7.577, 12.854], [-6.057, 7.387, 12.948], [-9.29, 3.406, 12.922], [2.212, 7.112, 13.173], [1.191, 3.109, 13.411], [-4.142, 5.785, 14.135], [-2.886, 9.879, 14.085], [-8.272, 5.603, 14.164], [0.104, 5.682, 14.299], [-1.307, 1.906, 14.333], [-7.022, 9.619, 14.358], [-4.008, 2.931, 14.493], [0.191, 8.298, 15.217], [-10.834, 4.509, 15.187], [-4.515, 8.386, 15.215], [-6.181, 4.446, 15.209], [-9.084, 8.504, 15.365], [-2.041, 4.478, 15.406], [-2.116, 7.24, 15.494], [2.458, 7.15, 15.977], [-8.58, 3.278, 15.958], [-6.51, 7.039, 15.86], [0.347, 3.381, 16.155], [-4.225, 5.752, 16.879], [-6.051, 1.97, 16.77], [-6.873, 9.668, 17.014], [0.05, 5.993, 17.013], [-8.851, 5.938, 16.827], [-1.946, 2.015, 17.022], [-0.153, 8.486, 18.238], [-2.004, 4.551, 18.057], [-6.545, 4.551, 17.8], [-11.109, 4.68, 17.793], [-4.486, 8.359, 17.809], [-9.26, 8.583, 17.956], [-4.261, 3.363, 18.811], [-2.29, 7.14, 18.76], [-6.835, 7.176, 18.672], [0.225, 3.332, 18.824], [-8.768, 3.348, 18.69], [2.15, 7.292, 18.78], [-4.603, 5.962, 19.607], [-6.455, 2.029, 19.53], [-7.236, 10.049, 19.682], [0.083, 5.89, 19.802], [-8.965, 5.903, 19.529], [-2.075, 2.156, 19.89], [-5.049, 8.667, 20.498], [-6.783, 4.614, 20.557], [-11.257, 4.804, 20.554], [-0.409, 8.447, 20.929], [-9.234, 8.418, 20.612], [-2.251, 4.81, 20.757], [-4.536, 3.418, 21.438], [-2.927, 7.481, 21.331], [-6.991, 7.128, 21.709], [0.006, 3.432, 21.56], [-9.047, 3.458, 21.585], [2.093, 7.218, 21.51], [-4.698, 5.89, 22.396], [-6.767, 2.149, 22.378], [-7.208, 9.741, 22.406], [0.034, 5.813, 22.568], [-9.11, 5.882, 22.533], [-2.005, 2.015, 22.537], [-4.893, 8.437, 23.398], [-6.842, 4.588, 23.362], [-11.257, 4.633, 23.24], [0.157, 8.166, 23.604], [-9.306, 8.355, 23.284], [-2.175, 4.488, 23.44], [-9.169, 3.274, 24.411], [-7.099, 7.266, 24.489], [0.109, 3.252, 24.343], [-4.51, 3.152, 24.14], [2.343, 6.978, 24.338], [-2.407, 7.238, 23.985]]}, "structure_relaxed_in_r2scan": {"lattice_angstrom": [[3.869, 7.738, 0.0], [-11.608, 3.869, 0.0], [-3.864, 5.654, 39.971]], "species": ["Pd", "Pd", "Pd", "Pd", "Pd", "Ga", "Ga", "Ga", "Ga", "Ga", "Ga", "Pd", "Pd", "Pd", "Pd", "Pd", "Pd", "Pd", "Sc", "Sc", "Sc", "Sc", "Sc", "Sc", "Sc", "P", "P", "P", "P", "P", "P", "P", "Pd", "Al", "Al", "Al", "Al", "Al", "Al", "Al", "P", "P", "P", "P", "P", "P", "P", "Al", "Al", "Al", "Al", "Al", "Al", "Al", "P", "P", "P", "P", "P", "P", "P", "Al", "Al", "Al", "Al", "Al", "Al", "Al", "P", "P", "P", "P", "P", "P", "P", "Al", "Al", "Al", "Al", "Al", "Al", "Al", "P", "P", "P", "P", "P", "P", "P", "Al", "Al", "Al", "Al", "Al", "Al", "Al", "P", "P", "P", "P", "P", "P", "P", "Al", "Al", "Al", "Al", "Al", "Al", "Al", "P", "P", "P", "P", "P", "P", "P", "Al", "Al", "Al", "Al", "Al", "Al", "Al", "P", "P", "P", "P", "P", "P", "P", "Al", "Al", "Al", "Al", "Al", "Al", "Al", "Pd", "P", "P", "P", "P", "P", "P", "P", "Sc", "Sc", "Sc", "Sc", "Sc", "Sc", "Sc", "Pd", "Pd", "Pd", "Pd", "Pd", "Pd", "Pd", "Ga", "Ga", "Ga", "Ga", "Ga", "Ga", "Pd", "Pd", "Pd", "Pd", "Pd", "Sc", "Sc", "Sc", "Sc", "Sc", "Sc", "Pd", "Pd", "Pd", "Pd", "Pd", "Pd", "Ga", "Ga", "Ga", "Ga", "Ga", "Ga", "Pd", "Pd", "Pd", "Pd", "Pd", "Pd", "Sc", "Sc", "Sc", "Sc", "Sc", "Sc", "Pd", "Pd", "Pd", "Pd", "Pd", "Pd", "Ga", "Ga", "Ga", "Ga", "Ga", "Ga", "Pd", "Pd", "Pd", "Pd", "Pd", "Pd", "Sc", "Sc", "Sc", "Sc", "Sc", "Sc"], "cartesian_positions_angstrom": [[-7.926, 4.025, -14.682], [0.966, 4.181, -14.719], [-0.79, 0.143, -14.959], [-6.048, 8.062, -14.522], [-1.518, 7.947, -14.014], [-5.619, 2.859, -13.958], [-6.306, 10.594, -13.961], [0.94, 6.779, -13.946], [-1.202, 2.904, -13.801], [-3.799, 6.776, -13.735], [-8.328, 6.774, -13.877], [-3.492, 4.265, -13.568], [-6.167, 5.546, -13.083], [-8.438, 9.298, -13.06], [-10.516, 5.444, -13.34], [-3.828, 9.348, -12.881], [-0.933, 5.418, -12.83], [-3.351, 1.612, -12.642], [-6.092, 8.088, -11.811], [1.215, 3.867, -11.788], [2.894, 8.064, -12.075], [-1.846, 7.731, -11.379], [-8.533, 4.197, -11.983], [-5.357, 3.809, -11.229], [-2.073, 3.754, -11.085], [-7.049, 5.846, -10.715], [-7.816, 9.79, -10.57], [-0.175, 2.006, -10.268], [-0.194, 5.767, -10.398], [-3.663, 5.802, -10.297], [-3.827, 9.765, -10.464], [-3.911, 1.814, -10.267], [-8.405, 7.509, -9.764], [1.823, 5.81, -9.099], [-5.55, 5.885, -8.892], [-5.827, 9.753, -9.071], [-9.951, 5.846, -8.843], [-1.902, 5.76, -8.763], [-2.021, 1.825, -8.779], [-1.987, 9.662, -8.851], [-9.685, 3.876, -7.59], [-5.808, 3.91, -7.548], [-1.96, 3.804, -7.457], [-5.796, 7.834, -7.576], [1.916, 7.618, -7.525], [1.93, 3.941, -7.531], [-1.95, 7.742, -7.476], [-0.003, -0.015, -6.175], [-0.008, 3.864, -6.15], [-7.751, 3.88, -6.182], [-7.729, 7.745, -6.174], [-0.0, 7.734, -6.145], [-3.902, 3.865, -6.138], [-3.898, 7.75, -6.148], [0.0, 1.935, -4.788], [0.0, 5.804, -4.788], [-7.738, 5.804, -4.788], [-7.738, 9.673, -4.788], [-3.869, 1.935, -4.788], [-3.869, 5.804, -4.788], [-3.869, 9.673, -4.788], [-5.804, 9.673, -3.42], [-9.673, 5.804, -3.42], [-1.935, 9.673, -3.42], [-5.804, 5.804, -3.42], [1.935, 5.804, -3.42], [-1.935, 1.935, -3.42], [-1.935, 5.804, -3.42], [-9.673, 3.869, -2.052], [1.935, 3.869, -2.052], [-5.804, 3.869, -2.052], [-5.804, 7.738, -2.052], [1.935, 7.738, -2.052], [-1.935, 3.869, -2.052], [-1.935, 7.738, -2.052], [-3.869, 7.738, -0.684], [-7.738, 3.869, -0.684], [0.0, 7.738, -0.684], [-3.869, 3.869, -0.684], [-7.738, 7.738, -0.684], [0.0, 0.0, -0.684], [0.0, 3.869, -0.684], [-3.869, 9.673, 0.684], [-7.738, 5.804, 0.684], [-3.869, 1.935, 0.684], [-3.869, 5.804, 0.684], [-7.738, 9.673, 0.684], [0.0, 1.935, 0.684], [0.0, 5.804, 0.684], [-1.935, 5.804, 2.052], [-5.804, 1.935, 2.052], [1.935, 5.804, 2.052], [-1.935, 1.935, 2.052], [-5.804, 5.804, 2.052], [-5.804, 9.673, 2.052], [-9.673, 5.804, 2.052], [-1.935, 7.738, 3.42], [-5.804, 3.869, 3.42], [1.935, 7.738, 3.42], [-1.935, 3.869, 3.42], [-5.804, 7.738, 3.42], [-9.673, 3.869, 3.42], [1.935, 3.869, 3.42], [0.0, 3.869, 4.788], [0.0, 7.738, 4.788], [-7.738, 7.738, 4.788], [0.0, 0.0, 4.788], [-3.869, 3.869, 4.788], [-3.869, 7.738, 4.788], [-7.738, 3.869, 4.788], [0.006, 5.805, 6.154], [-3.847, 1.936, 6.166], [-7.759, 9.672, 6.161], [0.0, 1.935, 6.16], [-3.856, 5.807, 6.165], [-3.881, 9.672, 6.169], [-7.743, 5.809, 6.151], [-5.834, 9.647, 7.53], [-9.673, 5.804, 7.526], [-5.807, 5.833, 7.508], [-1.926, 9.668, 7.514], [-1.911, 5.821, 7.534], [1.92, 5.826, 7.547], [-1.913, 1.925, 7.557], [-5.841, 3.893, 8.85], [-1.868, 3.884, 8.903], [-9.735, 3.856, 8.888], [1.935, 3.873, 8.911], [-1.879, 7.754, 8.9], [1.957, 7.735, 8.947], [-5.832, 7.731, 8.919], [-3.868, 3.86, 10.119], [-7.795, 3.766, 10.204], [-3.845, 7.748, 10.203], [0.045, 7.836, 10.332], [0.029, 3.839, 10.37], [-7.79, 11.541, 10.426], [-7.774, 7.724, 10.324], [-9.986, 5.644, 10.874], [-3.856, 5.847, 11.651], [-3.945, 2.094, 11.73], [-3.732, 9.6, 11.698], [0.004, 5.843, 11.773], [-7.73, 5.684, 11.726], [-7.612, 9.59, 11.788], [-0.542, 1.875, 11.909], [-5.757, 3.909, 12.39], [-2.07, 4.011, 12.604], [-1.845, 7.682, 12.798], [-5.99, 7.252, 12.911], [-9.355, 3.015, 13.206], [2.149, 6.978, 13.239], [1.303, 2.96, 13.519], [-4.132, 5.694, 14.093], [-2.912, 9.858, 14.118], [-8.19, 5.27, 14.055], [-0.135, 5.665, 14.192], [-1.293, 1.838, 14.324], [-7.315, 9.156, 14.212], [-3.976, 2.842, 14.319], [0.189, 8.268, 15.205], [-10.796, 4.509, 15.208], [-4.592, 8.415, 15.231], [-6.041, 4.335, 15.247], [-9.457, 8.723, 15.377], [-2.088, 4.408, 15.403], [-2.18, 7.249, 15.375], [2.503, 7.228, 16.061], [-8.518, 3.311, 16.103], [-6.466, 6.872, 15.764], [0.266, 3.368, 16.154], [-4.173, 5.8, 16.881], [-6.06, 1.9, 16.815], [-6.893, 9.621, 16.84], [-0.055, 6.024, 16.998], [-8.82, 6.021, 16.725], [-1.967, 2.003, 17.064], [-0.139, 8.471, 18.296], [-2.008, 4.525, 18.073], [-6.486, 4.571, 17.828], [-11.025, 4.669, 17.76], [-4.562, 8.425, 17.85], [-9.305, 8.598, 17.932], [-4.285, 3.354, 18.872], [-2.3, 7.186, 18.808], [-6.781, 7.173, 18.602], [0.234, 3.326, 18.834], [-8.758, 3.349, 18.72], [2.182, 7.247, 18.78], [-4.527, 5.958, 19.594], [-6.528, 2.102, 19.62], [-7.175, 9.923, 19.548], [0.045, 5.906, 19.802], [-8.94, 5.952, 19.4], [-2.034, 2.1, 19.903], [-5.047, 8.578, 20.597], [-6.773, 4.745, 20.578], [-11.212, 4.726, 20.475], [-0.42, 8.499, 20.983], [-9.221, 8.421, 20.607], [-2.248, 4.76, 20.776], [-4.563, 3.476, 21.488], [-2.863, 7.477, 21.369], [-7.014, 7.202, 21.929], [0.057, 3.384, 21.578], [-8.961, 3.418, 21.542], [2.074, 7.223, 21.5], [-4.658, 5.936, 22.425], [-6.753, 2.156, 22.419], [-7.196, 9.794, 22.346], [0.008, 5.833, 22.546], [-9.122, 5.893, 22.478], [-2.025, 2.033, 22.555], [-4.886, 8.483, 23.487], [-6.838, 4.596, 23.359], [-11.244, 4.63, 23.104], [0.188, 8.168, 23.66], [-9.34, 8.398, 23.296], [-2.135, 4.487, 23.471], [-9.165, 3.39, 24.46], [-7.144, 7.282, 24.605], [0.145, 3.194, 24.367], [-4.498, 3.174, 24.191], [2.417, 6.995, 24.348], [-2.379, 7.252, 24.008]]}}, {"contact_face": "(111)", "contact_strains_percent": [3.6, -0.3], "area_angstrom2": 89.8, "formula": "Al48Ga15P54Pd33Sc21", "electron_barrier_eV": 0.32, "hole_barrier_eV": 1.94, "interface_energy_J_per_m2": 0.32, "rough_electron_barriers_at_the_semiconductors_upper_and_lower_faces_from_the_field_in_its_middle_eV": [0.56, 0.08], "depth_of_the_deepest_atom_whose_bonding_differs_from_the_bulks_angstrom": 4.1, "k_mesh": [4, 2, 1], "largest_force_eV_per_angstrom": 0.054, "relaxation_settled": true, "thickest_mixed_layer_angstrom": 1.3, "contact_atoms": 69, "contact_atoms_over_3.6_angstrom_from_the_semiconductors": 44, "structure_from_the_learned_potential": {"lattice_angstrom": [[-7.738, 0.0, 0.0], [-3.869, -11.608, 0.0], [1.002, -1.23, 36.091]], "species": ["Pd", "Pd", "Pd", "Pd", "Ga", "Ga", "Ga", "Ga", "Ga", "Pd", "Pd", "Pd", "Pd", "Pd", "Pd", "Sc", "Sc", "Sc", "Sc", "Sc", "Sc", "P", "P", "P", "P", "P", "P", "Pd", "Al", "Al", "Al", "Al", "Al", "Al", "P", "P", "P", "P", "P", "P", "Al", "Al", "Al", "Al", "Al", "Al", "P", "P", "P", "P", "P", "P", "Al", "Al", "Al", "Al", "Al", "Al", "P", "P", "P", "P", "P", "P", "Al", "Al", "Al", "Al", "Al", "Al", "P", "P", "P", "P", "P", "P", "Al", "Al", "Al", "Al", "Al", "Al", "P", "P", "P", "P", "P", "P", "Al", "Al", "Al", "Al", "Al", "Al", "P", "P", "P", "P", "P", "P", "Al", "Al", "Al", "Al", "Al", "Al", "P", "P", "P", "P", "P", "P", "Al", "Al", "Al", "Al", "Al", "Al", "P", "P", "P", "P", "P", "P", "Sc", "Sc", "Pd", "Pd", "Sc", "Sc", "Sc", "Pd", "Pd", "Pd", "Pd", "Pd", "Ga", "Ga", "Ga", "Ga", "Ga", "Pd", "Pd", "Pd", "Pd", "Pd", "Sc", "Sc", "Sc", "Sc", "Sc", "Pd", "Pd", "Pd", "Pd", "Pd", "Ga", "Ga", "Ga", "Ga", "Ga", "Pd", "Pd", "Pd", "Pd", "Pd", "Sc", "Sc", "Sc", "Sc", "Sc"], "cartesian_positions_angstrom": [[-3.034, -4.481, -14.692], [-3.063, -0.22, -14.739], [-6.822, -7.424, -14.754], [-6.916, -2.945, -13.563], [-9.318, -7.393, -14.004], [-5.548, -0.164, -13.959], [-5.531, -5.136, -13.863], [-5.614, -9.723, -13.963], [-1.749, -2.341, -13.931], [-10.975, -9.322, -13.061], [-7.832, -5.682, -12.738], [-7.934, -0.477, -12.875], [-8.026, -9.637, -12.914], [-4.171, -2.2, -12.821], [-3.448, -6.257, -12.727], [-5.621, -7.64, -11.919], [-2.583, -0.09, -11.807], [-5.887, -3.879, -11.27], [-1.919, -3.932, -11.59], [-9.458, -7.757, -11.221], [-9.692, -11.582, -11.194], [-3.842, -9.78, -10.623], [-7.75, -1.944, -10.504], [-3.831, -5.612, -10.431], [-7.735, -5.825, -10.342], [-3.937, -1.963, -10.384], [-7.766, -9.676, -10.421], [-3.908, -7.755, -9.267], [-5.814, -5.867, -8.89], [-5.78, -9.69, -9.033], [-1.912, -1.92, -8.959], [-9.661, -5.739, -8.851], [-5.881, -1.964, -8.859], [-9.73, -9.649, -8.871], [-5.804, -3.91, -7.533], [-5.803, -11.591, -7.602], [-5.823, 0.002, -7.546], [-1.935, -3.816, -7.522], [-9.641, -7.706, -7.482], [-5.832, -7.8, -7.517], [-7.725, -7.74, -6.098], [-7.743, -3.864, -6.144], [-3.881, -7.738, -6.126], [-3.866, -3.864, -6.14], [-3.852, -0.004, -6.173], [-0.028, 0.001, -6.16], [-7.738, -5.804, -4.788], [-7.738, -1.935, -4.788], [-3.869, -5.804, -4.788], [-3.869, -1.935, -4.788], [-7.738, -9.673, -4.788], [-3.869, -9.673, -4.788], [-5.804, -9.673, -3.42], [-5.804, -5.804, -3.42], [-9.673, -9.673, -3.42], [-1.935, -5.804, -3.42], [-1.935, -1.935, -3.42], [-5.804, -1.935, -3.42], [-5.804, -7.738, -2.052], [-5.804, -3.869, -2.052], [-9.673, -7.738, -2.052], [-1.935, -3.869, -2.052], [-1.935, 0.0, -2.052], [-5.804, 0.0, -2.052], [-3.869, -11.608, -0.684], [-3.869, -7.738, -0.684], [-7.738, -11.608, -0.684], [-7.738, -7.738, -0.684], [-7.738, -3.869, -0.684], [-3.869, -3.869, -0.684], [-3.869, -9.673, 0.684], [-3.869, -5.804, 0.684], [-7.738, -9.673, 0.684], [-7.738, -5.804, 0.684], [-7.738, -1.935, 0.684], [-3.869, -1.935, 0.684], [-5.804, -1.935, 2.052], [-9.673, -9.673, 2.052], [-1.935, -1.935, 2.052], [-5.804, -9.673, 2.052], [-5.804, -5.804, 2.052], [-1.935, -5.804, 2.052], [-9.673, -11.608, 3.42], [-9.673, -7.738, 3.42], [-5.804, -11.608, 3.42], [-5.804, -7.738, 3.42], [-5.804, -3.869, 3.42], [-1.935, -3.869, 3.42], [-3.869, -3.869, 4.788], [-7.738, -11.608, 4.788], [-7.738, -3.869, 4.788], [-3.869, -11.608, 4.788], [-3.869, -7.738, 4.788], [-7.738, -7.738, 4.788], [-3.872, -1.938, 6.148], [-7.742, -9.667, 6.168], [-7.723, -1.936, 6.185], [-3.866, -9.674, 6.173], [-3.883, -5.804, 6.149], [-7.743, -5.805, 6.181], [-9.67, -9.665, 7.541], [-5.77, -1.917, 7.55], [-5.805, -9.67, 7.528], [-1.952, -1.966, 7.512], [-1.968, -5.78, 7.518], [-5.791, -5.828, 7.538], [-5.719, -3.881, 8.881], [-1.968, -0.029, 8.864], [-9.75, -7.703, 8.892], [-9.608, -11.58, 8.944], [-5.794, -7.761, 8.943], [-1.928, -3.874, 8.944], [-7.764, -0.099, 10.163], [-7.804, -7.604, 10.193], [-7.665, -3.885, 10.198], [-3.833, -3.894, 10.354], [-7.647, -11.537, 10.386], [-3.852, -7.786, 10.382], [-7.53, -5.735, 11.686], [-7.506, -1.996, 11.619], [-8.203, -9.4, 11.72], [-4.247, -9.887, 11.702], [-3.892, -1.931, 11.79], [-3.881, -5.826, 11.864], [-5.847, -0.09, 12.62], [-5.826, -7.644, 12.726], [-10.233, -8.974, 12.929], [-6.373, -10.476, 12.618], [-5.781, -3.87, 12.842], [-9.443, -6.28, 13.332], [-1.716, -1.537, 13.204], [-4.363, -1.64, 14.236], [-4.237, -10.841, 14.216], [-4.372, -6.065, 14.357], [-7.894, -8.552, 14.207], [-8.303, -3.877, 14.425], [-3.094, -3.818, 15.132], [-7.015, -1.519, 15.158], [-7.029, -6.159, 15.232], [-3.178, -8.32, 15.247], [-6.94, -10.923, 15.063], [-9.504, -10.778, 15.536], [-5.672, -8.438, 15.919], [-9.697, -6.041, 16.186], [-5.694, -3.819, 15.63], [-1.846, -1.497, 16.006], [-4.587, -1.484, 16.834], [-4.388, -10.737, 16.819], [-8.376, -8.468, 16.794], [-4.594, -6.044, 17.015], [-8.289, -3.816, 16.957], [-3.252, -8.395, 17.892], [-7.206, -6.198, 17.972], [-3.272, -3.703, 17.827], [-7.212, -1.446, 17.908], [-7.1, -10.79, 17.676], [-9.705, -10.742, 18.538], [-5.856, -8.517, 18.648], [-9.76, -6.108, 18.834], [-5.914, -3.798, 18.642], [-2.009, -1.453, 18.688], [-4.57, -1.48, 19.49], [-4.665, -10.796, 19.544], [-8.415, -8.421, 19.505], [-4.563, -6.458, 19.683], [-8.592, -3.703, 19.622], [-3.636, -3.835, 20.598], [-7.045, -1.428, 20.572], [-7.343, -10.789, 20.459], [-3.14, -8.665, 20.751], [-7.13, -6.017, 20.734]]}, "structure_relaxed_in_r2scan": {"lattice_angstrom": [[-7.738, 0.0, 0.0], [-3.869, -11.608, 0.0], [1.154, -1.183, 36.085]], "species": ["Pd", "Pd", "Pd", "Pd", "Ga", "Ga", "Ga", "Ga", "Ga", "Pd", "Pd", "Pd", "Pd", "Pd", "Pd", "Sc", "Sc", "Sc", "Sc", "Sc", "Sc", "P", "P", "P", "P", "P", "P", "Pd", "Al", "Al", "Al", "Al", "Al", "Al", "P", "P", "P", "P", "P", "P", "Al", "Al", "Al", "Al", "Al", "Al", "P", "P", "P", "P", "P", "P", "Al", "Al", "Al", "Al", "Al", "Al", "P", "P", "P", "P", "P", "P", "Al", "Al", "Al", "Al", "Al", "Al", "P", "P", "P", "P", "P", "P", "Al", "Al", "Al", "Al", "Al", "Al", "P", "P", "P", "P", "P", "P", "Al", "Al", "Al", "Al", "Al", "Al", "P", "P", "P", "P", "P", "P", "Al", "Al", "Al", "Al", "Al", "Al", "P", "P", "P", "P", "P", "P", "Al", "Al", "Al", "Al", "Al", "Al", "P", "P", "P", "P", "P", "P", "Sc", "Sc", "Pd", "Pd", "Sc", "Sc", "Sc", "Pd", "Pd", "Pd", "Pd", "Pd", "Ga", "Ga", "Ga", "Ga", "Ga", "Pd", "Pd", "Pd", "Pd", "Pd", "Sc", "Sc", "Sc", "Sc", "Sc", "Pd", "Pd", "Pd", "Pd", "Pd", "Ga", "Ga", "Ga", "Ga", "Ga", "Pd", "Pd", "Pd", "Pd", "Pd", "Sc", "Sc", "Sc", "Sc", "Sc"], "cartesian_positions_angstrom": [[-3.205, -4.448, -14.57], [-3.233, -0.178, -14.745], [-7.05, -7.486, -14.787], [-6.969, -3.215, -14.274], [-9.565, -7.585, -14.018], [-5.727, -0.051, -13.93], [-5.7, -5.368, -13.898], [-5.793, -9.626, -14.069], [-1.897, -2.343, -13.924], [-11.211, -9.632, -12.946], [-8.027, -5.838, -12.738], [-7.623, -1.218, -12.634], [-8.173, -9.622, -12.918], [-4.325, -1.941, -12.773], [-3.58, -6.312, -12.704], [-5.822, -7.672, -11.982], [-2.238, -0.045, -12.033], [-6.005, -3.809, -11.532], [-2.007, -3.905, -11.625], [-9.544, -7.783, -11.244], [-9.594, -11.556, -11.116], [-3.782, -9.769, -10.522], [-7.681, -2.017, -10.356], [-3.877, -5.546, -10.461], [-7.777, -5.791, -10.372], [-3.856, -1.921, -10.404], [-7.698, -9.652, -10.461], [-3.961, -7.66, -9.263], [-5.837, -5.821, -8.945], [-5.755, -9.676, -9.033], [-1.894, -1.907, -8.95], [-9.694, -5.71, -8.891], [-5.769, -2.018, -8.868], [-9.662, -9.636, -8.857], [-5.787, -3.925, -7.505], [-5.778, -11.577, -7.589], [-5.776, -0.014, -7.561], [-1.931, -3.813, -7.514], [-9.643, -7.689, -7.497], [-5.835, -7.774, -7.528], [-7.724, -7.735, -6.128], [-7.733, -3.869, -6.152], [-3.886, -7.739, -6.15], [-3.858, -3.87, -6.143], [-3.831, 0.003, -6.182], [0.003, 0.002, -6.181], [-7.738, -5.804, -4.788], [-7.738, -1.935, -4.788], [-3.869, -5.804, -4.788], [-3.869, -1.935, -4.788], [-7.738, -9.673, -4.788], [-3.869, -9.673, -4.788], [-5.804, -9.673, -3.42], [-5.804, -5.804, -3.42], [-9.673, -9.673, -3.42], [-1.935, -5.804, -3.42], [-1.935, -1.935, -3.42], [-5.804, -1.935, -3.42], [-5.804, -7.738, -2.052], [-5.804, -3.869, -2.052], [-9.673, -7.738, -2.052], [-1.935, -3.869, -2.052], [-1.935, 0.0, -2.052], [-5.804, 0.0, -2.052], [-3.869, -11.608, -0.684], [-3.869, -7.738, -0.684], [-7.738, -11.608, -0.684], [-7.738, -7.738, -0.684], [-7.738, -3.869, -0.684], [-3.869, -3.869, -0.684], [-3.869, -9.673, 0.684], [-3.869, -5.804, 0.684], [-7.738, -9.673, 0.684], [-7.738, -5.804, 0.684], [-7.738, -1.935, 0.684], [-3.869, -1.935, 0.684], [-5.804, -1.935, 2.052], [-9.673, -9.673, 2.052], [-1.935, -1.935, 2.052], [-5.804, -9.673, 2.052], [-5.804, -5.804, 2.052], [-1.935, -5.804, 2.052], [-9.673, -11.608, 3.42], [-9.673, -7.738, 3.42], [-5.804, -11.608, 3.42], [-5.804, -7.738, 3.42], [-5.804, -3.869, 3.42], [-1.935, -3.869, 3.42], [-3.869, -3.869, 4.788], [-7.738, -11.608, 4.788], [-7.738, -3.869, 4.788], [-3.869, -11.608, 4.788], [-3.869, -7.738, 4.788], [-7.738, -7.738, 4.788], [-3.872, -1.938, 6.14], [-7.738, -9.668, 6.158], [-7.731, -1.937, 6.173], [-3.866, -9.676, 6.158], [-3.882, -5.805, 6.14], [-7.743, -5.806, 6.171], [-9.671, -9.678, 7.538], [-5.779, -1.928, 7.547], [-5.802, -9.669, 7.533], [-1.954, -1.958, 7.52], [-1.966, -5.79, 7.52], [-5.793, -5.827, 7.542], [-5.716, -3.885, 8.879], [-1.983, -0.022, 8.865], [-9.743, -7.718, 8.881], [-9.621, -11.594, 8.92], [-5.791, -7.76, 8.934], [-1.931, -3.878, 8.924], [-7.775, -0.068, 10.164], [-7.804, -7.657, 10.199], [-7.675, -3.892, 10.193], [-3.822, -3.896, 10.358], [-7.673, -11.54, 10.382], [-3.845, -7.785, 10.373], [-7.534, -5.767, 11.648], [-7.517, -1.984, 11.59], [-8.214, -9.476, 11.681], [-4.236, -9.849, 11.673], [-3.92, -1.928, 11.76], [-3.867, -5.831, 11.83], [-5.845, -0.08, 12.645], [-5.795, -7.61, 12.731], [-10.213, -8.991, 12.964], [-6.333, -10.452, 12.632], [-5.787, -3.86, 12.767], [-9.411, -6.262, 13.385], [-1.718, -1.593, 13.235], [-4.346, -1.64, 14.212], [-4.196, -10.887, 14.193], [-4.351, -6.031, 14.312], [-7.851, -8.542, 14.158], [-8.317, -3.88, 14.421], [-3.074, -3.794, 15.182], [-6.992, -1.5, 15.196], [-7.015, -6.146, 15.226], [-3.18, -8.266, 15.253], [-6.955, -10.945, 15.035], [-9.487, -10.786, 15.591], [-5.653, -8.456, 15.862], [-9.742, -5.983, 16.236], [-5.697, -3.81, 15.437], [-1.817, -1.444, 16.022], [-4.568, -1.533, 16.848], [-4.398, -10.714, 16.797], [-8.369, -8.419, 16.736], [-4.627, -6.0, 16.993], [-8.246, -3.772, 16.961], [-3.268, -8.33, 17.879], [-7.23, -6.145, 17.955], [-3.277, -3.729, 17.906], [-7.148, -1.414, 18.021], [-7.116, -10.761, 17.602], [-9.699, -10.726, 18.459], [-5.85, -8.459, 18.612], [-9.794, -6.093, 18.884], [-5.915, -3.846, 18.9], [-1.977, -1.456, 18.687], [-4.599, -1.488, 19.506], [-4.72, -10.756, 19.478], [-8.434, -8.52, 19.442], [-4.661, -6.258, 19.684], [-8.474, -3.722, 19.653], [-3.482, -3.721, 20.614], [-7.055, -1.395, 20.757], [-7.346, -10.811, 20.375], [-3.159, -8.615, 20.66], [-7.318, -6.224, 20.688]]}}], "notes_on_the_results": {"notes": ["in cells 1, 2 and 3 the two interfaces together are rich in the semiconductor's anions, as the search could choose among a face's endings and add atoms; a real contact with fewer to draw on could have another barrier", "in 1 of its 3 cells the two crystals have mixed, so the interface isn't abrupt: the barrier there is that of the mixed layer found, and not of the contact's own crystal and face, and the interface energy includes the heat of that reaction, as far as this thin cell and short search let it go", "the search could add or remove atoms at the chemical potentials given, as if from a reservoir, and the interface energy includes what that gained; had the two crystals been their only source, with pure elements left over, the same cells would give 1.88 J/m², or less if those elements reacted in turn"]}, "run_times": ["structure search with the learned potential PET-MAD, 5 runs (145 to 235 atoms): 849 to 1,189 s each on 16 vCPUs (AMD EPYC).", "r²SCAN relaxation in our DFT code, 3 runs (171 to 235 atoms): 300 to 573 s each on 16 vCPUs (AMD EPYC).", "r²SCAN single point in our DFT code (235 atoms): 547 s on 60 vCPUs (AMD EPYC).", "r²SCAN single point in our DFT code (225 atoms): 115 s on 60 vCPUs (AMD EPYC).", "r²SCAN single point in our DFT code (171 atoms): 191 s on 16 vCPUs (Intel Xeon)."]}